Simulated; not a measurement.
{"formula": "Ba3(AsO4)2", "space_group": "R-3m", "property": "point defect", "of": {"defect": "Si on As's site"}, "method": {"name": "HSE06 supercell at one k-point, with the atoms held where r²SCAN left them after a search in PBEsol, and corrected for its size", "program": "VASP 6.6.1, with our DFT code for the band gap and the permittivities, and pydefect 0.10.1 for the correction", "known_error": "Only two deep acceptors' levels were checked, which were 0.06 and 0.13 eV deeper than measured."}, "notes": ["Charges from +1 to −1 were calculated, in a supercell of 52 atoms whose images lie 9.7 Å apart. There, at one mean-value k-point, away from Γ, VASP relaxed ten defect structures with PBEsol, and then, with r²SCAN, the best at each charge that the defect held. A relaxation stops, often at its first step in the second functional, once it is predicted to gain under 4 meV more in the first or 8 meV in the second, and that gain is counted. One that runs out of steps may have up to 50 meV left. The size correction (after Kumagai and Oba) uses a static permittivity of 10 to 23 by axis.", "Each charge's spin was chosen at a k-point that splits degenerate levels, and in PBEsol unless another came close there, so a higher one may be the true one. Only the nearest neighbours are listed, so longer bonds may be left out.", "The remaining notes are on the crystal's structure and ground state.", "The gap in r²SCAN is typically 20 to 30% too narrow, by our tests."], "caution": "Some of these results are doubtful; see the notes after them.", "structure": {"cell": {"a": 5.783, "c": 21.291}, "sites": [["Ba", "3a", 0, 0, 0], ["Ba", "6c", 0, 0, 0.2061], ["As", "6c", 0, 0, 0.4071], ["O", "6c", 0, 0, 0.3279], ["O", "18h", 0.1595, 0.8405, 0.5659]], "relaxed_in": "r²SCAN", "starting_structure": "a measured one from the Crystallography Open Database"}, "values": {"host_band_gap_eV": 6.28, "stable_charges": null, "transition_levels": [{"charges": "+1/0", "above_valence_band_eV": null, "below_conduction_band_eV": null}, {"charges": "0/-1", "above_valence_band_eV": 1.42, "below_conduction_band_eV": 4.86}]}, "ground_state": {"method": "r²SCAN", "program": "our DFT code", "energy_above_hull_meV_per_atom": 0, "magnetic_order": "none"}, "notes_on_the_results": {"notes": ["VASP then ran HSE06 on three of the defect's structures and on the perfect cell, with the atoms held. Those are the states that were stable in r²SCAN or might become so, and the hybrid hasn't tested any other charge. The valence-band top is the perfect cell's highest level, moved by r²SCAN's step from its k-point to the true top, and the gap of 6.3 eV is HSE06's by our DFT code.", "The study in r²SCAN has these doubts. At a charge of +1, but for the move of the valence-band top to HSE06's, holes are bound hardly more deeply than in the perfect crystal, if at all, and may lie on the host. So that charge isn't counted. Whether a charge more positive than 0 is stable isn't known, since that turns on an energy that this method can't give. The hybrid ran only on its structures, so a level beside a charge of +1 isn't settled here either.", "As the Fermi level rises through the gap, the defect's charge seems to go from +1 to 0, then −1. (+1/0) isn't settled, and came out 0.32 eV above the valence-band top and 5.96 eV below the conduction-band bottom. (0/−1) lies 1.42 eV above the valence-band top and 4.86 eV below the conduction-band bottom.", "Counting from the valence-band top, the study from r²SCAN's energies, in the same gap, has (+1/0) at 0.79 eV; (0/−1) at 1.57 eV. Not all of that study's levels are settled.", "At a charge of −1, it has 4 O at 1.64 Å, where As had 4 O at 1.69 Å. At a charge of 0, with one unpaired electron and 84% of the atoms' spin on two O, it has 4 O at 1.62 to 1.65 Å, where As had 4 O at 1.69 Å. At a charge of +1, with two unpaired electrons and 91% of the atoms' spin on four O, it has 4 O at 1.62 Å, where As had 4 O at 1.69 Å.", "At a charge of 0, HSE06 leaves a force of 1.3 eV/Å, net of any in the perfect cell, on an atom, so that state might gain up to some tenths of an eV by relaxing.", "HSE06 often makes so wide a gap too narrow, by a few tenths of an eV or, in the widest, by over 2 eV, so levels may lie further from one edge or both than is given, and one just inside the true gap may be missed."]}, "run_times": {"this_property": ["Our DFT code, r²SCAN single point (13 atoms, 4×4×4 k-mesh): 7 s on 4 vCPUs (AMD EPYC).", "Our DFT code, HSE06 single point with band energies (13 atoms, 25 k-points, bands at 1 k-point): 20 s on 16 vCPUs (AMD EPYC).", "Our DFT code, r²SCAN single point with band energies (13 atoms, 108 k-points, bands at 4 k-points): 11 s on 4 vCPUs (AMD EPYC).", "Our DFT code, r²SCAN DFPT Γ-point phonons, permittivity and Born charges with their ground state (13 atoms, 4×4×4 k-mesh, further k-points of its own for the field's response): 24 s on 16 vCPUs (AMD EPYC).", "pydefect, finite-size charge corrections, 12 runs: 1 to 4 s each on 4 vCPUs, summing to 29 s.", "Its runs, timed or not, include those on the perfect crystal, and the semilocal search for the defect's structures."]}}